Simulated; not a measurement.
{"formula": "Ti4SnC2Te", "space_group": "P-6m2", "property": "plasma frequency and Fermi velocity", "method": {"name": "r²SCAN", "program": "The DFT code and BoltzTraP2 26.3.1", "known_error": "In our tests on 28 metals, its plasma frequencies missed the measured ones by 13% in the median and were mostly too high, most of all in the magnets Fe and FeSn, at 1.7 and 2.6 times the measured."}, "notes": ["BoltzTraP2 interpolated the bands from 924 irreducible k-points. The sums over the Fermi surface are at 300 K, without spin–orbit coupling. The plasma frequency is Drude's, unscreened. All electrons are taken to have one mean free path λ, which isn't calculated. Correlations that make electrons heavier are left out."], "values": {"plasma_frequency_eV": 3.63, "rms_fermi_velocity_1e5_m_per_s": 4.0, "resistivity_times_mean_free_path_1e-16_ohm_m2": 15.9, "lowest_plasma_frequency_eV": 2.07, "highest_plasma_frequency_eV": 4.2, "resistivity_times_mean_free_path_along_best_axis_1e-16_ohm_m2": 11.9, "resistivity_times_mean_free_path_along_worst_axis_1e-16_ohm_m2": 48.2}, "structure": {"cell": {"a": 3.26, "c": 13.072}, "sites": [["Ti", "2g", 0, 0, 0.3407], ["Ti", "2h", "1/3", "2/3", 0.1764], ["Sn", "1a", 0, 0, 0], ["C", "2i", "2/3", "1/3", 0.258], ["Te", "1d", "1/3", "2/3", 0.5]], "relaxed_in": "r²SCAN", "starting_structure": "a calculated one from the Open Quantum Materials Database"}, "ground_state": {"method": "r²SCAN", "program": "dft", "energy_above_hull_meV_per_atom": 82, "magnetic_order": "none"}, "notes_on_the_results": {"notes": ["The plasma frequency is 4.20 eV in the ab plane and 2.07 along c, with a root mean square of 3.63. On their own k-mesh, these sums have 0.47 states per eV and atom at the Fermi level.", "The resistivity times λ is 11.9 × 10⁻¹⁶ Ω m² in the ab plane and 48.2 along c, with a harmonic mean of 15.9."]}, "run_times": {"this_property": ["r²SCAN single point with band energies, 2 runs (8 atoms, 432 k-points): 18 s (bands at 72 k-points) and 24 s (bands at 132 k-points) on 4 vCPUs (Intel Xeon).", "r²SCAN single point with band energies, 5 runs (8 atoms, 432 k-points): from 9 s (bands at 320 k-points) to 20 s (bands at 924 k-points) on 16 vCPUs (AMD EPYC), summing to 70 s.", "BoltzTraP2, band interpolation and Boltzmann transport, 4 runs (8 atoms, 8 bands): from 4 s (132 irreducible k-points) to 11 s (924 irreducible k-points) on 4 vCPUs (AMD EPYC), summing to 27 s.", "Together these used 23 vCPU-minutes."]}}